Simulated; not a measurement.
{"formula": "Cs2CrI6", "space_group": "Fm-3m", "property": "magnetic ground state among collinear orders", "method": {"name": "r²SCAN+U+rVV10 (U = 1 eV on Cr)", "program": "dft", "known_error": "On oxides and halides with a U in our tests, it told rightly whether a magnet has a net moment or is an antiferromagnet in 158 of 184, missed measured ordered moments by 0.3 μB on average, and gave an order to 10 of 11 that really have none. Its competing phases and elements may have used any of our builds. Put on one zero, their energies agreed within 0.13 meV per atom in nine of ten, but about one magnetic run in fifty ended in another state."}, "notes": ["The moments are spins alone, and a site's is that within a sphere whose radius is about 0.4 of its atom's shortest bond.", "The values with spin–orbit coupling rest on a further run, with no atom moved and the spins started along c. All the others leave it out."], "caution": "Some of these results are doubtful; see the notes after them.", "values": {"magnetic_order": "antiferromagnetic", "kind_of_order_is_decided_in_this_method": true, "net_moment_μB_per_formula_unit": 0.0, "site_moments_μB": {"Cr": [3.16, -3.16], "I": [0.05, -0.05]}, "with_spin_orbit": {"sizes_of_spin_moments_μB": {"Cr": 3.18}}, "without_it_on_the_same_k_points": {"sizes_of_spin_moments_μB": {"Cr": 3.16}}, "list_of_orders": [{"order": "parallel spins", "energy_meV_per_magnetic_atom": 0}, {"order": "the ground state's order (spins opposed in 2/3 of the Cr–Cr pairs at 8.00 Å)", "energy_meV_per_magnetic_atom": 1.0}, {"order": "spins opposed in half of the Cr–Cr pairs at 8.00 Å", "energy_meV_per_magnetic_atom": 2.0}]}, "structure": {"cell": {"a": 11.314}, "sites": [["Cs", "8c", 0.25, 0.25, 0.25], ["Cr", "4a", 0, 0, 0], ["I", "24e", 0.2423, 0, 0]], "relaxed_in": "r²SCAN+U+rVV10 (U = 1 eV on Cr)", "starting_structure": "a calculated one from the Alexandria database"}, "ground_state": {"method": "r²SCAN+U+rVV10", "program": "dft", "energy_above_hull_meV_per_atom": 43}, "notes_on_the_results": {"notes": ["By their coarse meshes of k-points, the list's energies can be several meV off.", "Spins are opposed in 2/3 of the Cr–Cr pairs at 8.00 Å and in none at 11.31 Å. The spins form alternating (100) layers, 5.7 Å apart. With its spins parallel, the net moment is 2.87 μB per formula unit, which counts the spin outside the spheres too.", "This is the lowest state found from seven collinear starts. The list's distances and energies, per Cr, are from rougher runs with fewer k-points, on the structure relaxed from parallel spins. With the full k-points, and relaxed only where that promised a gain, this state lies 5.9 meV per Cr below parallel spins. Relaxing this order promised next to no gain, so its structure is the one to which the parallel start relaxed.", "The electrons with a U may settle in several states, and this is the lowest that a search found in this cell.", "The crystal comes out as a metal with its U, which suits insulators: a U favours moments, and an order of charges or orbitals that would open a gap can be missed."]}}